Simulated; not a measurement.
{"formula": "Y2Cr2O7", "space_group": "C2/m", "property": "effective masses", "method": {"name": "r²SCAN+U without spin–orbit coupling or phonons, as the bare bands' conductivity masses, averaged over each edge's carriers at 300 K", "program": "The DFT code and BoltzTraP2 26.3.1"}, "notes": ["A carrier's mass is the harmonic mean over directions.", "The distance to the next band is the least at one k-point, among the states within 0.1 eV of the edge.", "The masses are averaged over magnetic domains.", "The moments are held in their order, which a real crystal may have lost at 300 K. Another order, even of nearly the same energy, can halve or double a heavy mass.", "These masses can depend strongly on the U, and with the same U two codes differed by a quarter in one of our tests. Real carriers in such a crystal may hop as small polarons, which are left out.", "The remaining notes are on the crystal's structure and ground state.", "In our tests on oxides, the gap in r²SCAN with a U missed measured ones by 0.5 eV on average, and was about as often too wide as too narrow.", "r²SCAN+U can choose the wrong magnetic order, or give one to a crystal that really has none."], "caution": "Some of these results are doubtful; see the notes after them.", "values": {"electron_mass_mₑ": 4.5, "electron_masses_by_direction_mₑ": {"along b": 2.3, "at 15° from c": 6.8, "at 15° from the normal to the bc plane": 11}, "electron_density_of_states_mass_mₑ": 8.6, "effective_density_of_conduction_states_at_300_K_per_cm3": 6.4e+20, "distance_to_the_next_conduction_band_of_its_spin_eV": 0.01, "hole_mass_mₑ": 14, "hole_masses_by_direction_mₑ": {"at 10° from the normal to the bc plane": 10, "along b": 12, "at 10° from c": 29}, "hole_density_of_states_mass_mₑ": 12, "effective_density_of_valence_states_at_300_K_per_cm3": 1e+21, "distance_to_the_next_valence_band_of_its_spin_eV": 0.01}, "structure": {"cell": {"a": 6.769, "b": 9.311, "c": 5.052, "beta": 101.22}, "sites": [["Y", "4g", 0, 0.3083, 0], ["Cr", "4i", 0.2393, 0, 0.4044], ["O", "2c", 0, 0, 0.5], ["O", "4i", 0.4112, 0, 0.7214], ["O", "8j", 0.234, 0.1592, 0.2114]], "relaxed_in": "r²SCAN+U (U = 1 eV on Cr)", "starting_structure": "a calculated one from the Alexandria database"}, "ground_state": {"method": "r²SCAN+U", "program": "dft", "energy_above_hull_meV_per_atom": 107, "magnetic_order": "antiferromagnetic"}, "notes_on_the_results": {"notes": ["The gap of these bands, 2.05 eV, is well under HSE06's, 3.57, but HSE06 can overstate the gaps of such compounds, so either may be the nearer.", "The magnetic cell is twice as large as the crystal's primitive cell. That folds the bands, so the next band can be the same one, brought from another wavevector.", "The remaining notes are on the crystal's structure and ground state.", "Another structure of this formula, one built by analogy with a form of Y₂Mn₂O₇, in space group I4_1/a, lies 69 meV per atom below the crystal."], "on_the_method": {"known_error": "We have no test on magnets or on bands as narrow as its electrons' and holes', whose masses depend strongly on the functional and the U, and whose real carriers often hop as small polarons."}}, "run_times": {"this_property": ["r²SCAN+U single point with band energies, 6 runs (22 atoms, 140 k-points, spin-polarised): from 14 s (bands at 1 k-point) to 93 s (bands at 320 k-points) on 16 vCPUs, summing to 5.2 min.", "BoltzTraP2, band interpolation and Boltzmann transport (22 atoms, 18 bands, 510 irreducible k-points): 14 s on 4 vCPUs (AMD EPYC).", "Together these used 84 vCPU-minutes."]}}